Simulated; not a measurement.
{"formula": "Pt", "space_group": "Fm-3m", "property": "relaxed structure and ground state", "method": {"name": "BEEF-vdW", "program": "VASP 6.6.1", "in_general": "The crystal is relaxed with density functional theory in VASP, a plane-wave PAW code, using BEEF-vdW, a nonlocal van der Waals functional that was trained on molecules, solids and surfaces, with spin. DFT starts from a learned potential's guess (PET-MAD or PET-OMat) where that lies near the starting structure, and from the starting structure too where the guess goes far. A few collinear magnetic orders are tried wherever a moment survives, and the relaxation keeps the starting symmetry unless such an order lowers it. All this is at 0 K, for perfectly ordered crystals, without zero-point energy, spin–orbit coupling or a Hubbard U. VASP gives the energies, forces and stresses, and our own optimiser moves the atoms and the cell, with the stress corrected for the finite cutoff."}, "caution": "Some of these results are doubtful; see the notes after them.", "structure": {"cell": {"a": 3.998}, "sites": [["Pt", "4a", 0, 0, 0]], "relaxed_in": "BEEF-vdW", "starting_structure": "a measured one from the Crystallography Open Database", "before_relaxation": {"space_group": "Fm-3m", "cell": {"a": 3.922}, "sites": [["Pt", "4a", 0, 0, 0]]}}, "values": {"volume_Å3_per_atom": 15.98, "density_g_per_cm3": 20.27, "formation_energy_eV_per_atom": 0.0, "band_gap_eV": 0.0, "magnetic_order": "ferromagnetic", "net_spin_moment_μB_per_formula_unit": 0.21, "largest_atomic_spin_moment_μB": 0.22}, "measured": ["Measured at an unlisted temperature: a = 3.922 Å (Ochi et al., Inorganic Chemistry, 2013; COD 4334349). The relaxed volume is 5.9% larger."], "notes_on_the_results": {"notes": ["Relaxed Pt: space group Fm-3m, 1 atom in the primitive cell, 15.98 Å³ per atom, 20.27 g/cm³", "Neighbours: Pt has 12 Pt at 2.83 Å [cuboctahedron].", "Formation energy: 0.000 eV per atom, from fcc Pt (space group Fm-3m, ferromagnetic in BEEF-vdW, unlike the real metal).", "Magnetism: undecided, since the lowest states are too close to rank with confidence. The results here are for one of them, which is ferromagnetic, with a net moment of 0.21 μB per formula unit (μ₀M = 0.154 T). The moments within atomic spheres, whose radii are about 0.4 of each atom's shortest bond and so grow with it, are Pt 0.22 μB. DFT often gives a metal weak moments that the real one lacks, so these may not be real.", "This is the lowest state found from four collinear starts. On the structure relaxed from parallel spins, rougher runs with fewer k-points give the states these energies in meV per Pt: parallel, 0; no moments, +3.7. With each relaxed and with the full k-points, the best other state lies 1.2 meV per Pt higher.", "Band gap (BEEF-vdW): none, so it is a metal. The density of states at the Fermi level, averaged over about 0.1 eV, is 1.98 per eV per atom. Its spin polarisation is 12%, in favour of the minority spin."]}, "run_times": {"this_calculation": ["VASP, BEEF-vdW single point, 12 runs (light settings): from 8 s (1 atom, 14×14×14 k-mesh) to 39 s (2 atoms, 1,372 k-points, spin-polarised) on 16 vCPUs, summing to 4.8 min.", "The learned potential PET-OMat, finite-difference Hessian to precondition DFT's relaxation, 7 runs (1 atom): 7 to 11 s each on 4 vCPUs (AMD EPYC), summing to 65 s.", "VASP, BEEF-vdW relaxation, 7 runs (1 atom, 3 steps): from 49 s (19×19×19 k-mesh) to 2.2 min (19×19×19 k-mesh, spin-polarised) on 16 vCPUs, summing to 9.7 min.", "VASP, BEEF-vdW single point with band energies (1 atom, 19×19×19 k-mesh, bands at 232 k-points, spin-polarised): 57 s on 16 vCPUs (AMD EPYC).", "Together these used 4.2 vCPU-hours."]}}